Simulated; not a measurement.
{"formula": "Ca2MgSn8", "space_group": "P4/mmm", "property": "Bader charges", "method": {"name": "r²SCAN, with Bader's analysis of the density", "program": "our DFT code", "known_error": "In our tests on over 100 crystals, our DFT code's and VASP's mean charges of an element differed by 0.01 e in the median, and by about 0.3 e at most, in perchlorates, where our DFT code's match a calculation with all the electrons."}, "notes": ["Sites are numbered by element in the order of the structure's list, and are given only where an element's atoms differ by 0.05 e or more.", "A Bader charge is not an oxidation state: in a salt it's usually smaller, and in an alloy it also counts how the atoms share the space.", "Our own script averages the atoms' charges, and gives any maximum of the density on a bond between two like atoms of a non-metal or metalloid to those atoms.", "Electrons between the atoms, as in an electride, count as an atom's unless the density has a maximum there.", "The values leave out spin–orbit coupling.", "The remaining notes are on the crystal's structure and ground state.", "r²SCAN puts grey tin, the reference for Sn, about 0.1 eV per atom too far below white tin, the metal (against the real difference in Mehl et al., arXiv:2010.07168). So a metal's formation energy can be about 0.1 eV too high for each Sn atom, as our fit to measured intermetallics also finds, with a wide scatter. That changes its energy above the hull only where elemental Sn is a competing phase."], "structure": {"cell": {"a": 4.62, "c": 13.925}, "sites": [["Ca", "2g", 0, 0, 0.3272], ["Mg", "1a", 0, 0, 0], ["Sn", "2e", 0, 0.5, 0.5], ["Sn", "2h", 0.5, 0.5, 0.3151], ["Sn", "4i", 0, 0.5, 0.1438]], "relaxed_in": "r²SCAN", "starting_structure": "a calculated one from the Alexandria database"}, "values": {"mean_charges_e": {"Ca": 1.32, "Mg": 1.52, "Sn": -0.52}, "charges_of_unlike_sites_e": {"Sn1": -0.47, "Sn2": -0.46, "Sn3": -0.58}, "mean_basin_volumes_Å3": {"Ca": 14.4, "Mg": 7.6, "Sn": 32.6}}, "ground_state": {"method": "r²SCAN", "program": "our DFT code", "energy_above_hull_meV_per_atom": 105, "magnetic_order": "none"}, "run_times": {"this_property": ["Our DFT code, r²SCAN single point with Bader charges (11 atoms, 288 k-points): 38 s on 4 vCPUs (AMD EPYC)."]}}